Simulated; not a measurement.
{"formula": "SrGeWO6", "space_group": "P312", "property": "orbital make-up of the electronic states", "method": {"name": "r²SCAN, with Löwdin's projections of the states", "program": "our DFT code", "known_error": "In our tests on 61 crystals, our DFT code and VASP agreed within 0.05 eV on a centre and 1 point on a share nine times in ten, but another choice of orbitals often changes a share by 10 to 60% of itself, and typically moves a centre by 0.1 eV, or by 0.3 for an early metal's d and 0.7 for a metal's p."}, "notes": ["Our DFT code projects the states on free atoms' orbitals, made orthogonal by Löwdin's method, and our own script averages over energy, so counts and shares are approximate.", "A shell's centre is the mean energy of the middle 80% of its filled states, over all its element's atoms, and its marks are the means around their 10% and 90% points. Its count includes its share of the bonds, so a formally empty shell has one too.", "What a shell has below the lowest energy that is counted, as in the 2s bands of N, O and F, is left out, so its count can be short.", "Energies are from the valence-band top, and states are counted down to −12 eV, or −17 for Ge 4s. A shell may have gaps between its marks, so its centre is a mean and needn't be a level. Weight in a distant band can pull a mark far out, and the centre too.", "The shares of the highest filled and the lowest empty state are means over any states that are degenerate with them. Those within 0.3 eV can differ, since a flatter band nearby can outweigh that state.", "The rest of the states lies in shells that aren't named, such as most elements' outer s, or in no orbital, as between the atoms. Most metals' empty p shells aren't projected on, so their neighbours' counts and shares take in part of that weight.", "The empty d shell of Sr is projected on for the shares, and not for the counts.", "The d shell of Sr is wide enough to take in part of the neighbours' states, so its weight in the filled states can be too high.", "These states are calculated without spin–orbit coupling, which would split W 5d.", "The remaining notes are on the crystal's structure and ground state.", "In a wide-gap oxide of Ti, V, Nb, Ta, Mo or W, the gap in r²SCAN is typically 0 to 15% below the measured edge of absorption, by our tests."], "values": {"filled_shells": {"Ge 4s": {"electrons_per_atom": 0.6, "centre_eV": -6.68, "lower_mark_eV": -7.1, "upper_mark_eV": -3.6}, "Ge 4p": {"electrons_per_atom": 0.9, "centre_eV": -4.09, "lower_mark_eV": -5.0, "upper_mark_eV": -1.7}, "W 5d": {"electrons_per_atom": 3.0, "centre_eV": -3.77, "lower_mark_eV": -5.3, "upper_mark_eV": -1.6}, "O 2p": {"electrons_per_atom": 5.0, "centre_eV": -1.9, "lower_mark_eV": -4.8, "upper_mark_eV": -0.2}}, "shares_within_0.3_eV_of_the_valence_band_top_percent": {"O 2p": 97, "Sr 4d": 1, "the rest": 2}, "shares_within_0.3_eV_of_the_conduction_band_bottom_percent": {"W 5d": 60, "O 2p": 19, "Ge 4s": 13, "Sr 4d": 3, "the rest": 6}, "shares_of_the_highest_filled_state_percent": {"O 2p": 98, "the rest": 2}, "shares_of_the_lowest_empty_state_percent": {"W 5d": 62, "O 2p": 14, "Ge 4s": 14, "Sr 4d": 5, "the rest": 6}}, "structure": {"cell": {"a": 5.102, "c": 5.355}, "sites": [["Sr", "1a", 0, 0, 0], ["Ge", "1d", "1/3", "2/3", 0.5], ["W", "1f", "2/3", "1/3", 0.5], ["O", "6l", 0.0035, 0.3885, 0.6994]], "relaxed_in": "r²SCAN", "starting_structure": "a calculated one from the Open Quantum Materials Database"}, "ground_state": {"method": "r²SCAN", "program": "our DFT code", "energy_above_hull_meV_per_atom": 90, "magnetic_order": "none"}, "run_times": {"this_property": ["Our DFT code, r²SCAN single point with density of states, 2 runs (9 atoms, 180 k-points, 1,859-point k-mesh for the density of states): 13 to 14 s each on 16 vCPUs (AMD EPYC).", "Of these, the runs added for the analysis of the shells (methods run: r²SCAN) used 3.5 vCPU-minutes.", "Of these, the runs added for the analysis of the band edges (methods run: r²SCAN) used 3.7 vCPU-minutes.", "A calculation may also rest on runs that weren't added for it."]}}